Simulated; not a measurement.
{"formula": "Zr3AlC2", "space_group": "P6_3/mmc", "property": "dilute substitutional solute", "of": {"solute": "Bi"}, "method": {"name": "r²SCAN supercell, relaxed in a fixed cell and corrected for its strain", "program": "dft", "known_error": "In pure non-magnetic metals, plain r²SCAN missed 22 measured heats of solution by 0.13 eV on average and up to 0.5, 32 changes of volume by 0.6 Å³ and up to 3.8, with transition metals' the worst, and 18 bindings with a vacancy by 0.07 eV and up to 0.2, and all three heats at saturation were 0.3 to 0.7 eV too high; no compound was checked."}, "notes": ["One atom of Bi took the place of one of Al or Zr or C in a supercell of 108 atoms that repeats every 10.0 Å, and the atoms were relaxed in the fixed cell. Each of four unlike sites was calculated.", "An element's sites are numbered in the order in which the structure lists them."], "caution": "Some of these results are doubtful; see the notes after them.", "structure": {"cell": {"a": 3.335, "c": 19.938}, "sites": [["Zr", "2a", 0, 0, 0], ["Zr", "4f", "1/3", "2/3", 0.1304], ["Al", "2b", 0, 0, 0.25], ["C", "4f", "1/3", "2/3", 0.5709]], "relaxed_in": "r²SCAN", "starting_structure": "a calculated one from the Open Quantum Materials Database"}, "values": {"replaces": "Al", "heat_of_solution_from_its_element_eV": -1.7, "chemical_potential_of_the_replaced_atom_for_that_heat_from_its_element_eV": -0.73, "heat_of_solution_at_saturation_eV": -0.92, "change_of_volume_Å3_per_solute_atom": 2.7}, "ground_state": {"method": "r²SCAN", "program": "dft", "energy_above_hull_meV_per_atom": 18, "magnetic_order": "none"}, "notes_on_the_results": {"notes": ["Its heat of solution on Al is −1.70 eV, counted from rhombohedral Bi (space group R-3m), so dissolving it gives off heat. That is for the growth of the host that favours the solute most, with a chemical potential, counted from the element at 0 K, of −0.73 eV for Al, in equilibrium with solid Zr₆Al₇ (structure by analogy) and solid ZrAl₂ from the Materials Project. The heat would be 3.40 eV on Zr2, 4.78 eV on C and 7.22 eV on Zr1, in the growth that favours each. At saturation the heat on Al is −0.92 eV, with chemical potentials, counted from the elements at 0 K, of −0.78 eV for Bi and −0.73 eV for Al, in equilibrium with solid Zr₆Al₇ (structure by analogy), solid ZrAl₂ from the Materials Project, solid Zr₆C₅ from Alexandria and solid Zr₃CBi from OQMD. That heat depends on how stable solid Zr₆Al₇, solid Zr₆C₅ and solid Zr₃CBi really are, for which only a predicted structure was used. With little or no cost even then, it may dissolve far beyond the dilute limit, or form a compound that isn't listed.", "With the Bi on Al, relaxing moves the nearest atoms: 6 Zr by 0.02 Å outwards; 6 Al by 0.18 Å outwards. The Bi stays on the site, and as nearest neighbours has 6 Zr at 3.08 Å and 6 Al at 3.51 Å. By the cell's stress and the host's bulk modulus, each atom of Bi would swell the crystal by 2.7 Å³, or 17% of a mean atom's volume. This state has no moments, and no run started with one on the solute.", "On C the Bi would change the volume by +23.7 Å³, and has 6 Zr at 2.59 to 2.71 Å. On Zr1 it would change the volume by +9.2 Å³, and has 6 C at 2.53 Å.", "With the Bi on Zr2, a check fails. Of the 81 atoms over 5.2 Å away, it moves 1 by more than the 0.5 Å that is allowed. The largest such move is Al's 1.07 Å, so the supercell may be too small for it, or the crystal unstable. That bears only on a much dearer site's figure.", "No site between the atoms was calculated. Each cell was relaxed again after the Bi had been pushed 0.3 Å off its place, so that no symmetry could hold it. That lowered the cell's energy by 0.18 eV for the lone Bi on Zr2, and the results above are for that form. A lower form may still have been missed. Zero-point motion and the entropy of vibrations are left out."]}, "run_times": {"this_property": ["Choice of a supercell: 2 s on 16 vCPUs (AMD EPYC).", "r²SCAN single point (12 atoms, 972 k-points): 17 s on 4 vCPUs (AMD EPYC).", "r²SCAN single point, 2 runs (12 atoms, 972 k-points): 11 to 12 s each on 4 vCPUs (AMD EPYC).", "r²SCAN single point, 10 runs (108 atoms): from 65 s (18 k-points, spin-polarised) to 7.3 min (108 k-points) on 16 vCPUs (AMD EPYC), summing to 26 min.", "r²SCAN relaxation in a fixed cell, 13 runs (108 atoms, 18 k-points): from 41 s (4 steps) to 8.4 min (5 steps) on 16 vCPUs (AMD EPYC), summing to 33 min.", "Together these used 16 vCPU-hours.", "Its runs, timed or not, include those on the perfect crystal, but not any shared ones behind its elements' energies and its competing phases."]}}